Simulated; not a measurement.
{"formula": "ZrCuAg2", "space_group": "Pmm2", "property": "Bader charges", "method": {"name": "r²SCAN, with Bader's analysis of the density", "program": "our DFT code", "known_error": "In our tests on over 100 crystals, our DFT code's and VASP's mean charges of an element differed by 0.01 e in the median, and by about 0.3 e at most, in perchlorates, where our DFT code's match a calculation with all the electrons."}, "notes": ["Sites are numbered by element in the order of the structure's list, and are given only where an element's atoms differ by 0.05 e or more.", "A Bader charge is not an oxidation state: in a salt it's usually smaller, and in an alloy it also counts how the atoms share the space.", "Our own script averages the atoms' charges, and gives any maximum of the density on a bond between two like atoms of a non-metal or metalloid to those atoms.", "Electrons between the atoms, as in an electride, count as an atom's unless the density has a maximum there."], "values": {"mean_charges_e": {"Zr": 1.24, "Cu": -0.55, "Ag": -0.35}, "charges_of_unlike_sites_e": {"Ag1": -0.16, "Ag2": -0.53}, "mean_basin_volumes_Å3": {"Zr": 15.9, "Cu": 15.4, "Ag": 18.8}}, "structure": {"cell": {"a": 2.953, "b": 3.339, "c": 6.983}, "sites": [["Zr", "1a", 0, 0, 0], ["Cu", "1d", 0.5, 0.5, 0.2406], ["Ag", "1a", 0, 0, 0.4509], ["Ag", "1d", 0.5, 0.5, 0.7049]], "relaxed_in": "r²SCAN", "starting_structure": "a calculated one from the Alexandria database"}, "ground_state": {"method": "r²SCAN", "program": "our DFT code", "energy_above_hull_meV_per_atom": 102, "magnetic_order": "none"}, "run_times": {"this_property": ["Our DFT code, r²SCAN single point with Bader charges (4 atoms, 3,040 k-points): 88 s on 4 vCPUs (Intel Xeon)."]}}